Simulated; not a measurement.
{"formula": "Ca2GeS4", "space_group": "P2_1", "property": "electric field gradients and quadrupole couplings", "method": {"name": "r²SCAN", "program": "dft", "known_error": "In our tests on 74 crystals, 83 quadrupole couplings of various elements lay typically 10% from the measured ones, and within 25% four times in five, though small ones can be far off."}, "notes": ["The gradients are for atoms at rest. Vzz is the tensor's principal value of largest size. A coupling is the size of eQVzz/h, for the isotope's tabulated quadrupole moment Q (Stone, IAEA, INDC(NDS)-0833, 2021). A site's number counts its element's sites in the structure's order.", "The remaining notes are on the crystal's structure and ground state.", "The gap in r²SCAN is typically 20 to 30% too narrow, by our tests."], "caution": "Some of these results are doubtful; see the notes after them.", "structure": {"cell": {"a": 6.539, "b": 6.745, "c": 7.68, "beta": 107.41}, "sites": [["Ca", "2a", 0.2194, 0, 0.0525], ["Ca", "2a", 0.2513, 0.0196, 0.5621], ["Ge", "2a", 0.241, 0.4651, 0.8083], ["S", "2a", 0.0112, 0.7327, 0.2608], ["S", "2a", 0.0338, 0.7311, 0.7533], ["S", "2a", 0.4304, 0.4073, 0.0927], ["S", "2a", 0.44, 0.4196, 0.6246]], "relaxed_in": "r²SCAN", "starting_structure": "a calculated one from the Open Quantum Materials Database"}, "values": {"sites": {"Ca1": {"Vzz_1e21_V_per_m2": -1.31, "asymmetry": 0.54, "isotope": "43Ca", "quadrupole_coupling_size_MHz": 1.29, "highest_NQR_line_MHz": 0.269}, "Ca2": {"Vzz_1e21_V_per_m2": -0.63, "asymmetry": 0.91, "isotope": "43Ca", "quadrupole_coupling_size_MHz": 0.62, "highest_NQR_line_MHz": 0.121}, "Ge": {"Vzz_1e21_V_per_m2": -1.93, "asymmetry": 0.51, "isotope": "73Ge", "quadrupole_coupling_size_MHz": 9.16, "highest_NQR_line_MHz": 1.49}, "S1": {"Vzz_1e21_V_per_m2": 12.0, "asymmetry": 0.07, "Vzz_axis": "towards a neighbouring Ge", "isotope": "33S", "quadrupole_coupling_size_MHz": 20.2, "highest_NQR_line_MHz": 10.1}, "S2": {"Vzz_1e21_V_per_m2": 13.8, "asymmetry": 0.05, "Vzz_axis": "towards a neighbouring Ge", "isotope": "33S", "quadrupole_coupling_size_MHz": 23.2, "highest_NQR_line_MHz": 11.6}, "S3": {"Vzz_1e21_V_per_m2": 15.0, "asymmetry": 0.22, "Vzz_axis": "towards a neighbouring Ge", "isotope": "33S", "quadrupole_coupling_size_MHz": 25.2, "highest_NQR_line_MHz": 12.7}, "S4": {"Vzz_1e21_V_per_m2": 14.5, "asymmetry": 0.28, "Vzz_axis": "towards a neighbouring Ge", "isotope": "33S", "quadrupole_coupling_size_MHz": 24.4, "highest_NQR_line_MHz": 12.3}}}, "ground_state": {"method": "r²SCAN", "program": "dft", "energy_above_hull_meV_per_atom": 58, "magnetic_order": "none"}, "notes_on_the_results": {"notes": ["By Löwdin's projections, S2's p orbital along the axis of Vzz holds 1.31 electrons, and the two across it 1.71 each on average; S3's p orbital along the axis of Vzz holds 1.32 electrons, and the two across it 1.73 each on average; S4's p orbital along the axis of Vzz holds 1.33 electrons, and the two across it 1.73 each on average. These counts move charge from anions to cations, so they compare only between sites with like neighbours, and to about 0.03 electron. In our tests such counts followed large changes of a gradient, but not always those of about 10%.", "Where the asymmetry is near 1, Vzz's sign and axis say little.", "The remaining notes are on the crystal's structure and ground state.", "The crystal lies 58 meV per atom above another structure of this formula, one from the Materials Project in space group Pnma."]}, "run_times": {"this_property": ["r²SCAN single point with electric field gradients (14 atoms, 120 k-points): 35 s on 4 vCPUs (Intel Xeon).", "r²SCAN single point (14 atoms, 120 k-points): 71 s on 4 vCPUs (Intel Xeon).", "Together these used 7.1 vCPU-minutes."]}}